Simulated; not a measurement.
{"formula": "Na2TbWO4(PO4)", "space_group": "Ibca", "property": "orbital make-up of the electronic states", "method": {"name": "r²SCAN, with Löwdin's projections of the states", "program": "our DFT code", "known_error": "In our tests on 61 crystals, our DFT code and VASP agreed within 0.05 eV on a centre and 1 point on a share nine times in ten, but another choice of orbitals often changes a share by 10 to 60% of itself, and typically moves a centre by 0.1 eV, or by 0.3 for an early metal's d and 0.7 for a metal's p."}, "notes": ["Our DFT code projects the states on free atoms' orbitals, made orthogonal by Löwdin's method, and our own script averages over energy, so counts and shares are approximate.", "A shell's centre is the mean energy of the middle 80% of its filled states, over all its element's atoms, and its marks are the means around their 10% and 90% points. Its count includes its share of the bonds, so a formally empty shell has one too.", "What a shell has below the lowest energy that is counted, as in the 2s bands of N, O and F, is left out, so its count can be short.", "Energies are from the valence-band top, and states are counted down to −12 eV. A shell may have gaps between its marks, so its centre is a mean and needn't be a level. Weight in a distant band can pull a mark far out, and the centre too.", "The shares of the highest filled and the lowest empty state are means over any states that are degenerate with them. Those within 0.3 eV can differ, since a flatter band nearby can outweigh that state.", "The rest of the states lies in shells that aren't named, such as most elements' outer s, or in no orbital, as between the atoms. At the lowest empty state it is so large that the named shells are a poor description. Most metals' empty p shells aren't projected on, so their neighbours' counts and shares take in part of that weight.", "The d shell of Tb is wide enough to take in part of the neighbours' states, so its weight in the filled states can be too high.", "These states are calculated without spin–orbit coupling, which would split W 5d.", "The remaining notes are on the crystal's structure and ground state.", "Tb is calculated as trivalent, with its 4f electrons held in the core, so their moment and levels are left out. Its PAW file is pslibrary's, regenerated with an added f projector that was set by agreement with VASP.", "Tb's filled 4f level can really lie above the anions' bands, and narrow the gap greatly.", "The gap in r²SCAN is usually too narrow, unless a real 4f level lies inside it.", "The ground state's values with spin–orbit coupling are our DFT code's without it, plus the changes that VASP finds in r²SCAN, since our DFT code can't add it with our PAW files that hold 4f electrons in the core."], "structure": {"cell": {"a": 6.922, "b": 12.136, "c": 17.951}, "sites": [["Na", "16f", 0.0074, 0.0491, 0.1545], ["Tb", "8d", 0.25, 0.3213, 0], ["W", "8e", 0, 0.25, 0.3207], ["P", "8d", 0.25, 0.0686, 0], ["O", "16f", 0.0386, 0.1297, 0.767], ["O", "16f", 0.0756, 0.1473, 0.0073], ["O", "16f", 0.2085, 0.2272, 0.3777], ["O", "16f", 0.2388, 0.0068, 0.5686]], "relaxed_in": "r²SCAN", "starting_structure": "a calculated one from the Materials Project"}, "values": {"filled_shells": {"Tb 5d": {"electrons_per_atom": 1.2, "centre_eV": -2.92, "lower_mark_eV": -5.4, "upper_mark_eV": -0.8}, "W 5d": {"electrons_per_atom": 3.2, "centre_eV": -3.15, "lower_mark_eV": -3.6, "upper_mark_eV": -2.5}, "P 3p": {"electrons_per_atom": 1.0, "centre_eV": -4.65, "lower_mark_eV": -5.2, "upper_mark_eV": -3.1}, "O 2p": {"electrons_per_atom": 4.9, "centre_eV": -1.87, "lower_mark_eV": -4.5, "upper_mark_eV": -0.2}}, "shares_within_0.3_eV_of_the_valence_band_top_percent": {"O 2p": 98, "the rest": 1}, "shares_within_0.3_eV_of_the_conduction_band_bottom_percent": {"W 5d": 55, "O 2p": 29, "Tb 5d": 4, "the rest": 12}, "shares_of_the_highest_filled_state_percent": {"O 2p": 99, "the rest": 1}, "shares_of_the_lowest_empty_state_percent": {"W 5d": 37, "O 2p": 18, "Tb 5d": 1, "the rest": 44}}, "ground_state": {"method": "r²SCAN", "program": "our DFT code", "energy_above_hull_meV_per_atom": 25, "magnetic_order_without_4f_moments": "none"}, "run_times": {"this_property": ["Our DFT code, r²SCAN single point with density of states (52 atoms, 4×4×4 k-mesh, 9×9×9 k-mesh for the density of states): 4.4 min on 16 vCPUs (AMD EPYC)."]}}